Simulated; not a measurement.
{"formula": "Sr2P2Se6", "space_group": "R-3", "property": "Bader charges", "method": {"name": "r²SCAN+rVV10, with Bader's analysis of the density", "program": "our DFT code", "known_error": "In our tests on over 100 crystals, our DFT code's and VASP's mean charges of an element differed by 0.01 e in the median, and by about 0.3 e at most, in perchlorates, where our DFT code's match a calculation with all the electrons."}, "notes": ["A Bader charge is not an oxidation state: in a salt it's usually smaller, and in an alloy it also counts how the atoms share the space.", "Our own script averages the atoms' charges, and gives any maximum of the density on a bond between two like atoms of a non-metal or metalloid to those atoms.", "The remaining notes are on the crystal's structure and ground state.", "The gap in r²SCAN+rVV10 is typically 20 to 30% too narrow, by our tests."], "structure": {"cell": {"a": 6.963, "c": 20.045}, "sites": [["Sr", "6c", 0, 0, 0.2091], ["P", "6c", 0, 0, 0.4446], ["Se", "18f", 0.0063, 0.4334, 0.7478]], "relaxed_in": "r²SCAN+rVV10", "starting_structure": "a guess, made by putting other elements into another crystal's structure, and relaxing or resizing it with learned potentials"}, "values": {"mean_charges_e": {"Sr": 1.55, "P": 0.41, "Se": -0.65}, "mean_basin_volumes_Å3": {"Sr": 21.2, "P": 15.0, "Se": 34.7}}, "ground_state": {"method": "r²SCAN+rVV10", "program": "our DFT code", "energy_above_hull_meV_per_atom": 88, "magnetic_order": "none"}, "notes_on_the_results": {"notes": ["The remaining notes are on the crystal's structure and ground state.", "The crystal lies 88 meV per atom above another structure of this formula, a measured one (COD 1536185) in space group P2_1/c."]}, "run_times": {"this_property": ["Our DFT code, r²SCAN+rVV10 single point with Bader charges (10 atoms, 162 k-points): 27 s on 4 vCPUs (AMD EPYC)."]}}